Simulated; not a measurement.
{"material": "Ba₀.₅Pb₀.₅GeO₃/YScO₃ on SrTiO₃(001)", "family": "junctions of perovskite oxides", "design": {"substrate": "SrTiO3", "face": "001", "first": "Ba0.5Pb0.5GeO3", "second": "YScO3"}, "method": "PAW at 520 eV. Each layer is relaxed in r²SCAN as a strained bulk crystal. Its band edges are those of a dielectric-dependent hybrid, which is PBE0 with its share of exact exchange set once to the inverse of the layer's electronic permittivity in r²SCAN. r²SCAN adds the shifts from a finer k-mesh and from spin–orbit coupling. The potentials at the atoms of an r²SCAN superlattice line up the two layers, whose middles are held while the interfaces relax, and the barriers are the mean of its two interfaces'.", "check_against_measurements": {"summary": "The barrier for holes was compared with five measured junctions (Schafranek et al., 2011; Treske et al., 2015; Baniecki et al., 2017; Kim et al., 2019; Hoffmann et al., 2026), which are too few for a verdict. Two of the five are photoemission values that their authors think 0.3 and 0.4 eV too small, and two more junctions were left out since laboratories disagree. Its mean error was 0.58 eV in a value, more than the measured values' mean size of 0.34 eV, and 0.43 eV in a change between two junctions, which beats predicting no change (0.73 eV) only through one of the five. Two barriers calculated as 1.1 eV were measured as 0.16 and 0.30 eV, and one calculated as −0.54 eV as 0.15 eV. HSE06, which hadn't been chosen beforehand, did better on the same five, with 0.37 eV in a value and 0.16 eV in a change. The barrier for electrons did worse than predicting no change, with a mean error of 1.2 eV on six junctions, whose values were derived from valence offsets and gaps, or from tunnelling fits that their authors call underestimates (Kim et al., 2017 and 2019; Cho et al., 2021). Alloys and the gaps are unchecked.", "properties": {"barrier for holes": {"bar": "missed, with too few cases, an error in a change of 0.43 eV, against a bar of 0.35 and 0.73 for predicting no change, and an error in a value of 0.58 eV, against a bar of 0.17", "least_change_taken_as_resolved": "0.75 eV"}}, "failed": {"barrier for electrons": "an error in a change of 0.83 eV, against a bar of 0.13 and 0.27 for predicting no change"}}, "no_result": "A layer has next to no gap in r²SCAN, so it has no permittivity to set the hybrid by.", "run_times": ["r²SCAN relaxation of a strained layer in the DFT code, 4 runs (20 atoms): 26 to 98 s each on 16 vCPUs (AMD EPYC, Intel Xeon).", "r²SCAN bands and permittivity of a strained layer in the DFT code, with no result: 8 s on 16 vCPUs (AMD EPYC).", "r²SCAN bands and permittivity of a strained layer in the DFT code (20 atoms): 51 s on 16 vCPUs (AMD EPYC).", "r²SCAN relaxation of the superlattice (120 atoms): 672 s on 16 vCPUs (Intel Xeon)."]}